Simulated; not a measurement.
{"formula": "YPd8Pt4", "space_group": "I4/mmm", "property": "Bader charges", "method": {"name": "r²SCAN, with Bader's analysis of the density", "program": "our DFT code", "known_error": "In our tests on over 100 crystals, our DFT code's and VASP's mean charges of an element differed by 0.01 e in the median, and by about 0.3 e at most, in perchlorates, where our DFT code's match a calculation with all the electrons."}, "notes": ["Sites are numbered by element in the order of the structure's list, and are given only where an element's atoms differ by 0.05 e or more.", "A Bader charge is not an oxidation state: in a salt it's usually smaller, and in an alloy it also counts how the atoms share the space.", "Our own script averages the atoms' charges, and gives any maximum of the density on a bond between two like atoms of a non-metal or metalloid to those atoms.", "Electrons between the atoms, as in an electride, count as an atom's unless the density has a maximum there.", "The values leave out spin–orbit coupling."], "values": {"mean_charges_e": {"Y": 1.96, "Pd": -0.08, "Pt": -0.33}, "charges_of_unlike_sites_e": {"Pd1": -0.04, "Pd2": -0.12}, "mean_basin_volumes_Å3": {"Y": 15.2, "Pd": 16.4, "Pt": 17.1}}, "structure": {"cell": {"a": 9.025, "c": 5.265}, "sites": [["Y", "2a", 0, 0, 0], ["Pd", "8i", 0.3454, 0, 0], ["Pd", "8j", 0.2832, 0.5, 0], ["Pt", "8f", 0.25, 0.25, 0.25]], "relaxed_in": "r²SCAN", "starting_structure": "a calculated one from the Alexandria database"}, "ground_state": {"method": "r²SCAN", "program": "our DFT code", "energy_above_hull_meV_per_atom": 55, "magnetic_order": "none"}, "run_times": {"this_property": ["Our DFT code, r²SCAN single point with Bader charges (13 atoms, 500 k-points): 41 s on 4 vCPUs (AMD EPYC)."]}}